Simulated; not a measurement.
{"material": "ZrPt₃ on SiGe(001)", "family": "metallic compounds on silicon and germanium", "design": {"semiconductor": "SiGe", "face": "(001)", "contact": "ZrPt3"}, "name": "ZrPt₃ on SiGe(001)", "semiconductor": "SiGe", "semiconductor_face": "(001)", "contact": "ZrPt3", "contact_structure": "relaxed from COD 1522858", "contact_space_group": "Pm-3m", "spin": "none, so any magnetic order is left out", "terminating_element": null, "segregated_element": null, "method": "Periodic cells of alternating semiconductor and contact, each with two interfaces and its own orientation of the contact, which takes the strain. The learned potential PET-MAD chose each cell's endings and arrangement. Our DFT code then relaxed all but the semiconductor's middle in r²SCAN (PAW, 480 eV). A barrier joins r²SCAN's Fermi level to the bulk's HSE06 band edges through the electrostatic potential in that middle, with spin–orbit coupling in the valence edge. It and the interface energy are means of the cell's two interfaces. The interface energy is against the bulk semiconductor and the strained contact, whose strain energy is the learned potential's, at the chemical potentials given, which are in the middle of any range that is left free, and against the pure element for any added atoms. That with no reservoir has each cell at the potentials that favour it least, of those that the two crystals allow. A relaxation has settled once its forces are under 0.12 eV/Å and the next step promises under 0.03 eV, or once they are under 0.35 eV/Å and two steps have gained under 0.03 eV.", "check_against_measurements": {"summary": "This method failed its comparison with measurements on such contacts. Against published barriers of 12 compound contacts on Si and Ge, half of them sputtered nitrides and most with one reading, it was 0.30 eV off (root mean square). The difference between two contacts was 0.36 eV off, which is worse than the 0.26 eV of predicting none, and had the right sign in only 7 of 18 pairs that differ by 0.2 eV or more. Three of the nitrides, including the worst miss, had an amorphous layer at the interface, which the calculation lacks, but it fails without them too. SiGe and interface energies are unchecked. So these values are this method's, and aren't known to be a real contact's.", "properties": {}}, "notes": ["every interface is clean and at 0 K; the search lets the outer 3 to 4 Å of each crystal mix, which for a reactive metal can take up most or all of the contact, as that may be only 11 Å thick", "the search is short and can miss the lowest arrangement, and the barriers have no image lowering or band bending", "the k-mesh is shifted to leave out the zone's centre, so states at a band's very edge aren't sampled; a negative barrier means that the Fermi level lies in the band, and its size is rough", "VASP supplied the band edges' small steps from the k-mesh to the true extrema, and the spin–orbit shift", "SiGe is an ordered crystal, which stands for the alloy with equal parts"], "caution": "Some of these results are doubtful; see the notes after them.", "electron_barrier_eV": 0.68, "hole_barrier_eV": 0.35, "hse06_band_gap_eV": 1.03, "interface_energy_J_per_m2": 0.13, "interface_energy_with_no_reservoir_J_per_m2": 0.68, "values_are": "means over the cells", "cells_without_a_result": 0, "barrier_standard_error_eV": 0.1, "barrier_standard_error_is": "from the 0.14 eV by which such a contact's cells usually scatter", "chemical_potentials_against_the_elements_eV": {"Si": 0.01, "Ge": 0.01, "Zr": -2.23, "Pt": -0.73}, "cells": [{"contact_face": "(100)", "contact_strains_percent": [-2.5, -2.5], "area_angstrom2": 61.5, "formula": "Ge32Pt44Si36Zr12", "electron_barrier_eV": 0.58, "hole_barrier_eV": 0.45, "interface_energy_J_per_m2": -0.16, "k_mesh": [4, 4, 1], "largest_force_eV_per_angstrom": 0.049, "relaxation_settled": true, "thickest_mixed_layer_angstrom": 0.0, "contact_atoms": 56, "contact_atoms_over_3.6_angstrom_from_the_semiconductors": 40, "structure_from_the_learned_potential": {"lattice_angstrom": [[7.841, 0.0, 0.0], [0.0, 7.841, 0.0], [-3.926, -3.926, 37.7]], "species": ["Zr", "Zr", "Zr", "Zr", "Pt", "Pt", "Pt", "Pt", "Pt", "Pt", "Pt", "Pt", "Pt", "Pt", "Pt", "Pt", "Si", "Si", "Si", "Si", "Ge", "Ge", "Ge", "Ge", "Si", "Si", "Si", "Si", "Ge", "Ge", "Ge", "Ge", "Si", "Si", "Si", "Si", "Ge", "Ge", "Ge", "Ge", "Si", "Si", "Si", "Si", "Ge", "Ge", "Ge", "Ge", "Si", "Si", "Si", "Si", "Ge", "Ge", "Ge", "Ge", "Si", "Si", "Si", "Si", "Ge", "Ge", "Ge", "Ge", "Si", "Si", "Si", "Si", "Ge", "Ge", "Ge", "Ge", "Si", "Si", "Si", "Si", "Ge", "Ge", "Ge", "Ge", "Si", "Si", "Si", "Si", "Pt", "Pt", "Pt", "Pt", "Pt", "Pt", "Pt", "Pt", "Pt", "Pt", "Pt", "Pt", "Zr", "Zr", "Zr", "Zr", "Pt", "Pt", "Pt", "Pt", "Pt", "Pt", "Pt", "Pt", "Pt", "Pt", "Pt", "Pt", "Zr", "Zr", "Zr", "Zr", "Pt", "Pt", "Pt", "Pt", "Pt", "Pt", "Pt", "Pt"], "cartesian_positions_angstrom": [[1.962, 1.963, -15.384], [5.883, 1.963, -15.384], [1.962, 5.884, -15.384], [5.883, 5.884, -15.384], [3.923, 3.923, -15.488], [7.844, 7.844, -15.488], [7.844, 3.923, -15.488], [3.923, 7.844, -15.488], [3.922, 1.962, -13.36], [7.843, 1.962, -13.36], [7.843, 5.883, -13.359], [3.922, 5.883, -13.359], [1.961, 3.922, -13.275], [1.961, 7.842, -13.275], [5.882, 3.922, -13.275], [5.882, 7.842, -13.275], [3.922, 3.924, -11.868], [7.843, 3.924, -11.868], [3.922, 7.845, -11.868], [7.843, 7.845, -11.868], [3.922, 5.886, -10.405], [7.842, 5.886, -10.405], [7.842, 1.965, -10.405], [3.922, 1.965, -10.405], [1.961, 5.886, -9.038], [5.882, 5.886, -9.037], [1.961, 1.965, -9.039], [5.882, 1.966, -9.038], [1.962, 3.924, -7.64], [5.882, 3.924, -7.638], [1.962, 7.845, -7.64], [5.882, 7.846, -7.638], [3.92, 3.922, -6.245], [3.92, 0.001, -6.245], [0.002, 3.922, -6.245], [0.002, 0.001, -6.245], [3.921, 5.881, -4.852], [3.921, 1.96, -4.852], [0.0, 5.881, -4.852], [0.0, 1.96, -4.852], [5.881, 1.96, -3.465], [5.881, 5.881, -3.465], [1.96, 1.96, -3.465], [1.96, 5.881, -3.465], [5.881, 3.921, -2.079], [5.881, 0.0, -2.079], [1.96, 3.921, -2.079], [1.96, 0.0, -2.079], [0.0, 0.0, -0.693], [0.0, 3.921, -0.693], [3.921, 0.0, -0.693], [3.921, 3.921, -0.693], [0.0, 1.96, 0.693], [0.0, 5.881, 0.693], [3.921, 1.96, 0.693], [3.921, 5.881, 0.693], [1.96, 5.881, 2.079], [1.96, 1.96, 2.079], [5.881, 5.881, 2.079], [5.881, 1.96, 2.079], [1.96, 0.0, 3.465], [1.96, 3.921, 3.465], [5.881, 0.0, 3.465], [5.881, 3.921, 3.465], [3.921, 3.921, 4.852], [3.921, 0.0, 4.852], [7.841, 3.921, 4.852], [7.841, 0.0, 4.852], [3.921, 5.88, 6.246], [3.921, 1.959, 6.246], [7.842, 5.88, 6.245], [7.842, 1.959, 6.245], [1.96, 1.955, 7.643], [5.881, 1.955, 7.643], [5.881, 5.876, 7.643], [1.96, 5.876, 7.643], [5.88, 3.914, 9.01], [1.96, 7.834, 9.01], [1.96, 3.914, 9.01], [5.88, 7.834, 9.01], [7.837, 3.918, 10.474], [3.917, 3.918, 10.474], [7.837, 7.838, 10.474], [3.917, 7.838, 10.474], [7.836, 1.957, 11.881], [3.916, 5.878, 11.881], [3.916, 1.957, 11.881], [7.836, 5.878, 11.881], [1.956, 3.916, 11.963], [5.877, 7.837, 11.963], [1.956, 7.837, 11.963], [5.877, 3.916, 11.963], [3.917, -0.002, 14.092], [7.838, -0.002, 14.092], [7.838, 3.918, 14.092], [3.917, 3.918, 14.092], [5.877, 5.877, 13.992], [1.957, 1.957, 13.992], [5.877, 1.957, 13.992], [1.957, 5.877, 13.992], [3.918, 1.958, 16.1], [3.918, 5.879, 16.1], [7.838, 1.958, 16.1], [7.838, 5.879, 16.1], [1.958, 3.917, 16.098], [1.958, -0.004, 16.098], [5.879, 3.917, 16.098], [5.879, -0.004, 16.098], [3.918, 3.918, 18.153], [3.918, -0.002, 18.153], [7.838, 3.918, 18.153], [7.838, -0.002, 18.153], [1.957, 1.957, 18.153], [1.957, 5.878, 18.153], [5.878, 1.957, 18.153], [5.878, 5.878, 18.153], [3.918, 1.959, 20.206], [3.918, 5.879, 20.206], [7.838, 1.959, 20.206], [7.838, 5.879, 20.206], [1.958, 3.917, 20.204], [1.958, -0.004, 20.204], [5.879, 3.917, 20.204], [5.879, -0.004, 20.204]]}, "structure_relaxed_in_r2scan": {"lattice_angstrom": [[7.841, 0.0, 0.0], [0.0, 7.841, 0.0], [-3.92, -3.922, 37.725]], "species": ["Zr", "Zr", "Zr", "Zr", "Pt", "Pt", "Pt", "Pt", "Pt", "Pt", "Pt", "Pt", "Pt", "Pt", "Pt", "Pt", "Si", "Si", "Si", "Si", "Ge", "Ge", "Ge", "Ge", "Si", "Si", "Si", "Si", "Ge", "Ge", "Ge", "Ge", "Si", "Si", "Si", "Si", "Ge", "Ge", "Ge", "Ge", "Si", "Si", "Si", "Si", "Ge", "Ge", "Ge", "Ge", "Si", "Si", "Si", "Si", "Ge", "Ge", "Ge", "Ge", "Si", "Si", "Si", "Si", "Ge", "Ge", "Ge", "Ge", "Si", "Si", "Si", "Si", "Ge", "Ge", "Ge", "Ge", "Si", "Si", "Si", "Si", "Ge", "Ge", "Ge", "Ge", "Si", "Si", "Si", "Si", "Pt", "Pt", "Pt", "Pt", "Pt", "Pt", "Pt", "Pt", "Pt", "Pt", "Pt", "Pt", "Zr", "Zr", "Zr", "Zr", "Pt", "Pt", "Pt", "Pt", "Pt", "Pt", "Pt", "Pt", "Pt", "Pt", "Pt", "Pt", "Zr", "Zr", "Zr", "Zr", "Pt", "Pt", "Pt", "Pt", "Pt", "Pt", "Pt", "Pt"], "cartesian_positions_angstrom": [[1.96, 1.961, -15.368], [5.881, 1.961, -15.368], [1.96, 5.882, -15.368], [5.881, 5.882, -15.368], [3.92, 3.922, -15.485], [7.841, 7.842, -15.485], [7.841, 3.922, -15.485], [3.92, 7.842, -15.486], [3.92, 1.961, -13.41], [7.841, 1.961, -13.41], [7.841, 5.882, -13.41], [3.92, 5.882, -13.41], [1.96, 3.922, -13.286], [1.96, 7.842, -13.286], [5.881, 3.922, -13.286], [5.881, 7.842, -13.286], [3.92, 3.921, -11.863], [7.841, 3.921, -11.863], [3.92, 7.842, -11.863], [7.841, 7.842, -11.863], [3.921, 5.881, -10.408], [7.842, 5.881, -10.408], [7.842, 1.96, -10.407], [3.921, 1.96, -10.407], [1.96, 5.881, -9.03], [5.881, 5.881, -9.029], [1.96, 1.96, -9.03], [5.881, 1.96, -9.029], [1.96, 3.92, -7.642], [5.881, 3.92, -7.641], [1.96, 7.841, -7.642], [5.881, 7.841, -7.641], [3.92, 3.921, -6.245], [3.92, -0.0, -6.245], [0.001, 3.921, -6.245], [0.001, -0.0, -6.245], [3.921, 5.881, -4.852], [3.921, 1.96, -4.852], [0.0, 5.881, -4.852], [0.0, 1.96, -4.852], [5.881, 1.96, -3.465], [5.881, 5.881, -3.465], [1.96, 1.96, -3.465], [1.96, 5.881, -3.465], [5.881, 3.921, -2.079], [5.881, 0.0, -2.079], [1.96, 3.921, -2.079], [1.96, 0.0, -2.079], [0.0, 0.0, -0.693], [0.0, 3.921, -0.693], [3.921, 0.0, -0.693], [3.921, 3.921, -0.693], [0.0, 1.96, 0.693], [0.0, 5.881, 0.693], [3.921, 1.96, 0.693], [3.921, 5.881, 0.693], [1.96, 5.881, 2.079], [1.96, 1.96, 2.079], [5.881, 5.881, 2.079], [5.881, 1.96, 2.079], [1.96, 0.0, 3.465], [1.96, 3.921, 3.465], [5.881, 0.0, 3.465], [5.881, 3.921, 3.465], [3.921, 3.921, 4.852], [3.921, 0.0, 4.852], [7.841, 3.921, 4.852], [7.841, 0.0, 4.852], [3.921, 5.881, 6.248], [3.921, 1.96, 6.248], [7.842, 5.881, 6.248], [7.842, 1.96, 6.248], [1.961, 1.96, 7.636], [5.882, 1.96, 7.636], [5.882, 5.88, 7.636], [1.961, 5.88, 7.636], [5.882, 3.92, 9.013], [1.961, 7.841, 9.013], [1.961, 3.92, 9.013], [5.882, 7.841, 9.013], [7.842, 3.92, 10.468], [3.922, 3.92, 10.468], [7.842, 7.841, 10.468], [3.922, 7.841, 10.468], [7.842, 1.96, 11.89], [3.921, 5.881, 11.89], [3.921, 1.96, 11.89], [7.842, 5.881, 11.89], [1.961, 3.92, 12.013], [5.882, 7.841, 12.013], [1.961, 7.841, 12.013], [5.882, 3.92, 12.013], [3.921, -0.001, 14.09], [7.842, -0.001, 14.09], [7.842, 3.92, 14.09], [3.921, 3.92, 14.09], [5.881, 5.88, 13.972], [1.961, 1.96, 13.972], [5.881, 1.96, 13.972], [1.961, 5.88, 13.972], [3.921, 1.96, 16.101], [3.921, 5.88, 16.101], [7.842, 1.96, 16.101], [7.842, 5.88, 16.101], [1.961, 3.92, 16.11], [1.961, -0.0, 16.11], [5.882, 3.92, 16.11], [5.882, -0.0, 16.11], [3.921, 3.92, 18.165], [3.921, -0.001, 18.165], [7.842, 3.92, 18.165], [7.842, -0.001, 18.165], [1.961, 1.96, 18.165], [1.961, 5.88, 18.165], [5.881, 1.96, 18.165], [5.881, 5.88, 18.165], [3.921, 1.96, 20.22], [3.921, 5.88, 20.22], [7.842, 1.96, 20.22], [7.842, 5.88, 20.22], [1.961, 3.92, 20.228], [1.961, -0.001, 20.228], [5.881, 3.92, 20.228], [5.881, -0.001, 20.228]]}}, {"contact_face": "(110)", "contact_strains_percent": [3.4, -2.5], "area_angstrom2": 92.2, "formula": "Ge56Pt56Si60Zr17", "electron_barrier_eV": 0.78, "hole_barrier_eV": 0.25, "interface_energy_J_per_m2": 0.41, "rough_electron_barriers_at_the_semiconductors_upper_and_lower_faces_from_the_field_in_its_middle_eV": [0.67, 0.89], "k_mesh": [4, 2, 1], "largest_force_eV_per_angstrom": 0.113, "relaxation_settled": true, "thickest_mixed_layer_angstrom": 2.9, "contact_atoms": 73, "contact_atoms_over_3.6_angstrom_from_the_semiconductors": 40, "structure_from_the_learned_potential": {"lattice_angstrom": [[7.841, 0.0, 0.0], [0.0, 11.762, 0.0], [-3.771, -2.614, 39.578]], "species": ["Pt", "Pt", "Pt", "Pt", "Pt", "Pt", "Pt", "Pt", "Pt", "Zr", "Zr", "Zr", "Pt", "Pt", "Pt", "Zr", "Si", "Si", "Si", "Si", "Si", "Pt", "Pt", "Pt", "Pt", "Pt", "Pt", "Si", "Ge", "Ge", "Pt", "Ge", "Pt", "Ge", "Ge", "Ge", "Ge", "Si", "Si", "Si", "Si", "Si", "Si", "Ge", "Ge", "Ge", "Ge", "Ge", "Ge", "Si", "Si", "Si", "Si", "Si", "Si", "Ge", "Ge", "Ge", "Ge", "Ge", "Ge", "Si", "Si", "Si", "Si", "Si", "Si", "Ge", "Ge", "Ge", "Ge", "Ge", "Ge", "Si", "Si", "Si", "Si", "Si", "Si", "Ge", "Ge", "Ge", "Ge", "Ge", "Ge", "Si", "Si", "Si", "Si", "Si", "Si", "Ge", "Ge", "Ge", "Ge", "Ge", "Ge", "Si", "Si", "Si", "Si", "Si", "Si", "Ge", "Ge", "Ge", "Ge", "Ge", "Ge", "Si", "Si", "Si", "Si", "Si", "Si", "Ge", "Ge", "Ge", "Ge", "Ge", "Ge", "Si", "Si", "Si", "Si", "Si", "Si", "Ge", "Ge", "Ge", "Ge", "Ge", "Ge", "Si", "Si", "Si", "Si", "Si", "Si", "Zr", "Ge", "Pt", "Pt", "Pt", "Pt", "Pt", "Pt", "Pt", "Pt", "Zr", "Zr", "Zr", "Zr", "Pt", "Pt", "Pt", "Pt", "Pt", "Pt", "Pt", "Pt", "Pt", "Pt", "Pt", "Pt", "Pt", "Pt", "Pt", "Pt", "Zr", "Zr", "Zr", "Zr", "Pt", "Pt", "Pt", "Pt", "Pt", "Pt", "Pt", "Pt", "Pt", "Pt", "Pt", "Pt", "Zr", "Zr", "Zr", "Zr"], "cartesian_positions_angstrom": [[5.732, 10.938, -16.04], [1.815, 10.984, -16.037], [5.728, 1.995, -16.037], [1.789, 2.093, -16.022], [5.709, 5.144, -15.987], [1.767, 5.084, -15.939], [1.801, 7.97, -15.914], [5.729, 7.97, -15.906], [3.797, 3.492, -14.634], [7.734, 0.617, -14.608], [3.736, 0.627, -14.547], [3.719, 6.517, -14.517], [3.785, 9.478, -14.514], [7.74, 9.496, -14.523], [7.591, 3.535, -14.521], [7.692, 6.564, -14.381], [1.76, 4.438, -13.533], [5.752, 4.851, -13.51], [5.705, 2.425, -13.521], [5.766, 8.51, -13.441], [1.87, 8.546, -13.364], [5.795, 10.946, -13.162], [1.844, 10.971, -13.102], [1.75, 2.126, -13.07], [3.793, 4.799, -12.163], [1.423, 6.434, -12.189], [3.953, 7.769, -11.972], [3.782, 11.347, -11.771], [7.766, 11.751, -11.617], [7.084, 7.539, -11.47], [5.302, 1.362, -11.429], [3.231, 2.609, -11.013], [0.075, 2.291, -10.659], [0.171, 4.936, -10.476], [7.743, 9.68, -10.265], [3.874, 9.55, -10.234], [3.947, 6.074, -10.151], [6.071, 1.984, -9.242], [6.084, 5.909, -9.131], [1.801, 2.106, -9.119], [1.891, 5.871, -8.961], [1.891, 9.757, -8.944], [5.828, 9.821, -8.883], [5.858, 3.91, -7.738], [1.957, 0.077, -7.717], [5.899, 0.104, -7.661], [5.927, 7.807, -7.604], [1.982, 3.919, -7.569], [1.904, 7.824, -7.556], [3.919, 0.033, -6.286], [3.962, 3.92, -6.249], [3.93, 7.815, -6.247], [0.014, 0.02, -6.267], [-0.038, 3.916, -6.27], [-0.02, 7.838, -6.182], [3.921, 1.96, -4.852], [3.921, 5.881, -4.852], [3.921, 9.802, -4.852], [0.0, 1.96, -4.852], [0.0, 5.881, -4.852], [0.0, 9.802, -4.852], [5.881, 9.802, -3.465], [5.881, 1.96, -3.465], [5.881, 5.881, -3.465], [1.96, 9.802, -3.465], [1.96, 1.96, -3.465], [1.96, 5.881, -3.465], [5.881, 0.0, -2.079], [5.881, 3.921, -2.079], [5.881, 7.841, -2.079], [1.96, 0.0, -2.079], [1.96, 3.921, -2.079], [1.96, 7.841, -2.079], [0.0, 7.841, -0.693], [0.0, 0.0, -0.693], [0.0, 3.921, -0.693], [3.921, 7.841, -0.693], [3.921, 0.0, -0.693], [3.921, 3.921, -0.693], [0.0, 9.802, 0.693], [0.0, 1.96, 0.693], [0.0, 5.881, 0.693], [3.921, 9.802, 0.693], [3.921, 1.96, 0.693], [3.921, 5.881, 0.693], [1.96, 5.881, 2.079], [1.96, 9.802, 2.079], [1.96, 1.96, 2.079], [5.881, 5.881, 2.079], [5.881, 9.802, 2.079], [5.881, 1.96, 2.079], [1.96, 7.841, 3.465], [1.96, 0.0, 3.465], [1.96, 3.921, 3.465], [5.881, 7.841, 3.465], [5.881, 0.0, 3.465], [5.881, 3.921, 3.465], [3.921, 3.921, 4.852], [3.921, 7.841, 4.852], [3.921, 0.0, 4.852], [7.841, 3.921, 4.852], [7.841, 7.841, 4.852], [7.841, 0.0, 4.852], [3.921, 5.86, 6.265], [3.92, 9.8, 6.206], [3.921, 1.979, 6.265], [7.842, 5.86, 6.263], [7.841, 9.8, 6.2], [7.842, 1.979, 6.263], [5.885, 9.798, 7.563], [1.954, 9.798, 7.563], [5.883, 2.005, 7.672], [5.882, 5.828, 7.672], [1.958, 2.006, 7.672], [1.958, 5.828, 7.672], [5.873, 11.743, 8.944], [1.965, 7.85, 8.944], [5.873, 7.85, 8.944], [1.965, 11.743, 8.944], [5.86, 3.916, 9.188], [1.984, 3.916, 9.189], [7.839, 11.685, 10.3], [7.839, 7.904, 10.3], [3.918, 7.887, 10.31], [3.918, 11.7, 10.311], [0.001, 3.913, 10.627], [3.923, 3.914, 10.68], [3.919, 9.792, 11.741], [7.839, 9.792, 11.762], [3.923, 1.724, 11.863], [3.927, 6.102, 11.865], [0.001, 1.698, 11.867], [0.006, 6.126, 11.867], [1.966, 9.792, 13.148], [5.871, 9.793, 13.15], [5.86, 1.268, 13.274], [1.98, 1.267, 13.271], [1.984, 6.565, 13.273], [5.864, 6.564, 13.274], [7.827, 3.918, 13.69], [3.908, 3.913, 14.065], [1.949, 11.327, 14.949], [5.871, 11.327, 14.95], [1.95, 8.264, 14.955], [5.873, 8.263, 14.954], [5.876, 5.274, 15.194], [1.94, 5.274, 15.194], [1.94, 2.56, 15.19], [5.875, 2.56, 15.193], [7.83, 6.865, 16.41], [7.83, 0.965, 16.407], [3.908, 6.9, 16.424], [3.906, 0.931, 16.423], [3.912, 9.795, 16.435], [7.832, 9.795, 16.44], [7.83, 3.915, 16.604], [3.909, 3.916, 16.692], [5.869, 8.305, 17.825], [1.95, 8.306, 17.826], [5.869, 11.286, 17.823], [1.95, 11.282, 17.821], [1.948, 2.424, 17.972], [5.871, 5.408, 17.978], [5.87, 2.422, 17.976], [1.948, 5.406, 17.98], [7.832, 6.874, 19.304], [7.83, 0.954, 19.295], [3.91, 6.875, 19.307], [3.907, 0.954, 19.304], [7.825, 3.916, 19.376], [7.827, 9.793, 19.235], [3.912, 3.919, 19.412], [3.913, 9.792, 19.229], [1.946, 5.413, 20.799], [1.948, 11.253, 20.701], [5.874, 5.412, 20.793], [5.869, 11.259, 20.71], [1.947, 2.428, 20.78], [1.951, 8.334, 20.708], [5.865, 2.417, 20.797], [5.874, 8.334, 20.707], [7.819, 3.925, 22.21], [7.829, 9.792, 22.143], [3.913, 3.93, 22.229], [3.919, 9.792, 22.132], [7.839, 0.952, 22.129], [7.836, 6.867, 22.169], [3.891, 0.946, 22.148], [3.916, 6.872, 22.156]]}, "structure_relaxed_in_r2scan": {"lattice_angstrom": [[7.841, 0.0, 0.0], [0.0, 11.762, 0.0], [-3.753, -2.618, 39.596]], "species": ["Pt", "Pt", "Pt", "Pt", "Pt", "Pt", "Pt", "Pt", "Pt", "Zr", "Zr", "Zr", "Pt", "Pt", "Pt", "Zr", "Si", "Si", "Si", "Si", "Si", "Pt", "Pt", "Pt", "Pt", "Pt", "Pt", "Si", "Ge", "Ge", "Pt", "Ge", "Pt", "Ge", "Ge", "Ge", "Ge", "Si", "Si", "Si", "Si", "Si", "Si", "Ge", "Ge", "Ge", "Ge", "Ge", "Ge", "Si", "Si", "Si", "Si", "Si", "Si", "Ge", "Ge", "Ge", "Ge", "Ge", "Ge", "Si", "Si", "Si", "Si", "Si", "Si", "Ge", "Ge", "Ge", "Ge", "Ge", "Ge", "Si", "Si", "Si", "Si", "Si", "Si", "Ge", "Ge", "Ge", "Ge", "Ge", "Ge", "Si", "Si", "Si", "Si", "Si", "Si", "Ge", "Ge", "Ge", "Ge", "Ge", "Ge", "Si", "Si", "Si", "Si", "Si", "Si", "Ge", "Ge", "Ge", "Ge", "Ge", "Ge", "Si", "Si", "Si", "Si", "Si", "Si", "Ge", "Ge", "Ge", "Ge", "Ge", "Ge", "Si", "Si", "Si", "Si", "Si", "Si", "Ge", "Ge", "Ge", "Ge", "Ge", "Ge", "Si", "Si", "Si", "Si", "Si", "Si", "Zr", "Ge", "Pt", "Pt", "Pt", "Pt", "Pt", "Pt", "Pt", "Pt", "Zr", "Zr", "Zr", "Zr", "Pt", "Pt", "Pt", "Pt", "Pt", "Pt", "Pt", "Pt", "Pt", "Pt", "Pt", "Pt", "Pt", "Pt", "Pt", "Pt", "Zr", "Zr", "Zr", "Zr", "Pt", "Pt", "Pt", "Pt", "Pt", "Pt", "Pt", "Pt", "Pt", "Pt", "Pt", "Pt", "Zr", "Zr", "Zr", "Zr"], "cartesian_positions_angstrom": [[5.712, 10.945, -16.054], [1.804, 11.004, -16.04], [5.709, 2.043, -16.043], [1.779, 2.083, -16.037], [5.7, 5.126, -15.988], [1.76, 5.056, -15.963], [1.799, 7.994, -15.958], [5.736, 7.971, -15.915], [3.78, 3.5, -14.655], [7.711, 0.639, -14.554], [3.74, 0.641, -14.491], [3.669, 6.511, -14.493], [3.763, 9.483, -14.528], [7.738, 9.51, -14.569], [7.589, 3.544, -14.565], [7.7, 6.548, -14.344], [1.746, 4.428, -13.515], [5.781, 4.929, -13.441], [5.678, 2.53, -13.46], [5.775, 8.519, -13.424], [1.847, 8.551, -13.348], [5.786, 10.92, -13.182], [1.826, 10.956, -13.066], [1.748, 2.111, -13.079], [3.8, 4.781, -12.16], [1.439, 6.425, -12.172], [3.992, 7.763, -11.977], [3.783, 11.315, -11.774], [7.754, 11.722, -11.616], [7.188, 7.603, -11.509], [5.345, 1.296, -11.452], [3.303, 2.592, -10.998], [0.09, 2.264, -10.658], [0.116, 4.93, -10.487], [7.728, 9.705, -10.214], [3.87, 9.534, -10.232], [3.948, 6.087, -10.16], [6.105, 1.96, -9.244], [6.086, 5.905, -9.112], [1.844, 2.069, -9.128], [1.874, 5.884, -8.979], [1.898, 9.736, -8.928], [5.802, 9.811, -8.859], [5.87, 3.893, -7.746], [1.961, 0.065, -7.714], [5.898, 0.098, -7.651], [5.913, 7.798, -7.588], [1.982, 3.907, -7.599], [1.892, 7.808, -7.549], [3.916, 0.035, -6.276], [3.956, 3.917, -6.253], [3.914, 7.81, -6.24], [0.021, 0.016, -6.261], [-0.025, 3.912, -6.27], [-0.025, 7.839, -6.172], [3.921, 1.96, -4.852], [3.921, 5.881, -4.852], [3.921, 9.802, -4.852], [0.0, 1.96, -4.852], [0.0, 5.881, -4.852], [0.0, 9.802, -4.852], [5.881, 9.802, -3.465], [5.881, 1.96, -3.465], [5.881, 5.881, -3.465], [1.96, 9.802, -3.465], [1.96, 1.96, -3.465], [1.96, 5.881, -3.465], [5.881, 0.0, -2.079], [5.881, 3.921, -2.079], [5.881, 7.841, -2.079], [1.96, 0.0, -2.079], [1.96, 3.921, -2.079], [1.96, 7.841, -2.079], [0.0, 7.841, -0.693], [0.0, 0.0, -0.693], [0.0, 3.921, -0.693], [3.921, 7.841, -0.693], [3.921, 0.0, -0.693], [3.921, 3.921, -0.693], [0.0, 9.802, 0.693], [0.0, 1.96, 0.693], [0.0, 5.881, 0.693], [3.921, 9.802, 0.693], [3.921, 1.96, 0.693], [3.921, 5.881, 0.693], [1.96, 5.881, 2.079], [1.96, 9.802, 2.079], [1.96, 1.96, 2.079], [5.881, 5.881, 2.079], [5.881, 9.802, 2.079], [5.881, 1.96, 2.079], [1.96, 7.841, 3.465], [1.96, 0.0, 3.465], [1.96, 3.921, 3.465], [5.881, 7.841, 3.465], [5.881, 0.0, 3.465], [5.881, 3.921, 3.465], [3.921, 3.921, 4.852], [3.921, 7.841, 4.852], [3.921, 0.0, 4.852], [7.841, 3.921, 4.852], [7.841, 7.841, 4.852], [7.841, 0.0, 4.852], [3.921, 5.865, 6.257], [3.92, 9.801, 6.214], [3.921, 1.975, 6.258], [7.841, 5.866, 6.253], [7.841, 9.801, 6.206], [7.841, 1.974, 6.253], [5.886, 9.799, 7.573], [1.954, 9.799, 7.573], [5.885, 1.985, 7.656], [5.885, 5.851, 7.656], [1.956, 1.985, 7.655], [1.956, 5.852, 7.655], [5.872, 11.744, 8.959], [1.969, 7.853, 8.958], [5.871, 7.853, 8.959], [1.968, 11.744, 8.959], [5.859, 3.918, 9.13], [1.982, 3.918, 9.129], [7.84, 11.688, 10.31], [7.84, 7.907, 10.309], [3.919, 7.874, 10.331], [3.92, 11.719, 10.331], [0.0, 3.917, 10.547], [3.919, 3.916, 10.584], [3.92, 9.796, 11.75], [7.84, 9.797, 11.782], [3.92, 1.802, 11.855], [3.919, 6.03, 11.857], [-0.0, 1.752, 11.844], [0.001, 6.083, 11.844], [1.972, 9.794, 13.152], [5.868, 9.794, 13.153], [5.859, 1.321, 13.259], [1.98, 1.321, 13.258], [1.98, 6.511, 13.262], [5.859, 6.51, 13.258], [7.834, 3.919, 13.725], [3.913, 3.907, 13.976], [1.948, 11.377, 14.918], [5.883, 11.377, 14.918], [1.945, 8.216, 14.923], [5.883, 8.214, 14.921], [5.901, 5.284, 15.231], [1.926, 5.284, 15.233], [1.926, 2.553, 15.226], [5.902, 2.552, 15.228], [7.834, 6.859, 16.424], [7.835, 0.97, 16.416], [3.913, 6.896, 16.426], [3.913, 0.936, 16.42], [3.914, 9.796, 16.456], [7.834, 9.795, 16.484], [7.834, 3.916, 16.665], [3.914, 3.918, 16.684], [5.871, 8.29, 17.844], [1.957, 8.291, 17.845], [5.869, 11.298, 17.838], [1.957, 11.299, 17.839], [1.953, 2.43, 18.003], [5.874, 5.405, 18.009], [5.874, 2.428, 18.005], [1.952, 5.4, 18.015], [7.836, 6.871, 19.344], [7.834, 0.957, 19.327], [3.911, 6.865, 19.348], [3.913, 0.965, 19.341], [7.829, 3.919, 19.404], [7.832, 9.794, 19.228], [3.916, 3.921, 19.41], [3.915, 9.793, 19.219], [1.952, 5.397, 20.842], [1.954, 11.244, 20.721], [5.874, 5.41, 20.823], [5.874, 11.241, 20.713], [1.951, 2.44, 20.81], [1.95, 8.354, 20.716], [5.865, 2.422, 20.819], [5.878, 8.352, 20.713], [7.816, 3.924, 22.243], [7.836, 9.795, 22.17], [3.919, 3.923, 22.26], [3.914, 9.788, 22.168], [7.841, 0.958, 22.157], [7.84, 6.868, 22.201], [3.896, 0.952, 22.172], [3.92, 6.883, 22.189]]}}], "notes_on_the_results": {"notes": ["in 1 of its 2 cells the two crystals have mixed, so the interface isn't abrupt: the barrier there is that of the mixed layer found, and not of the contact's own crystal and face, and the interface energy includes the heat of that reaction, as far as this thin cell and short search let it go", "the search could add or remove atoms at the chemical potentials given, as if from a reservoir, and the interface energy includes what that gained; had the two crystals been their only source, with pure elements left over, the same cells would give 0.68 J/m², or less if those elements reacted in turn"]}, "run_times": ["structure search with the learned potential PET-MAD, 3 runs (124 to 189 atoms): 576 to 923 s each on 16 vCPUs (AMD EPYC).", "r²SCAN relaxation in our DFT code, 2 runs (124 to 189 atoms): 226 to 483 s each on 16 vCPUs (Intel Xeon).", "r²SCAN single point in our DFT code (124 atoms): 418 s on 16 vCPUs (AMD EPYC).", "r²SCAN single point in our DFT code (189 atoms): 113 s on 60 vCPUs (AMD EPYC)."]}